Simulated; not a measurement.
{"formula": "Mg3Cu2Zn2P4", "space_group": "P-3m1", "property": "lattice thermal conductivity", "of": {"temperature_K": 300}, "method": {"name": "the phonons' Boltzmann equation with three-phonon, four-phonon and isotope scattering but none by electrons, and wave-like tunnelling between branches, on forces from r²SCAN", "program": "The DFT code, phono3py 4.13 and FourPhonon 1.3, with our own scripts for the force constants", "known_error": "In our tests near 300 K, some in PBEsol, crystals that were too anharmonic for this method or had imaginary modes came out at 0.3 to 4 times the measured value."}, "notes": ["The crystal is taken as perfectly ordered, and any mixing of its elements on one kind of site, as in a solid solution, would usually lower the conductivity, and greatly if their masses differ widely.", "In r²SCAN the crystal has no gap, or one of under 0.1 eV. Heat that electrons carry, which is most of a good metal's, is left out, and so is their scattering of phonons. In our test, InAs, InSb and black phosphorus, whose calculated gaps are under 0.1 eV, came within 13% of their measured conductivities. Cu, TiC and θ-TaN came within 15% of the lattice's part in published calculations that have that scattering, but W was 4 times as high. Al was about 2 to 3.5 times as high as published even without it. TiN, HfN, TaC and NbC, which were checked for their high values, were 4 to 9 times as high as published lattice parts.", "An element's sites are numbered in the order in which the structure lists them.", "The supercells' electrons are smeared by 0.2 eV, which weakens any anomaly that comes from the Fermi surface.", "Wavevectors q are in the reciprocal axes of the conventional cell."], "caution": "Some of these results are doubtful; see the notes after them.", "values": {"conductivity_W_per_m_K": null}, "structure": {"cell": {"a": 3.911, "c": 13.509}, "sites": [["Mg", "1a", 0, 0, 0], ["Mg", "2c", 0, 0, 0.2588], ["Cu", "2d", "1/3", "2/3", 0.1335], ["Zn", "2d", "1/3", "2/3", 0.5643], ["P", "2d", "1/3", "2/3", 0.3769], ["P", "2d", "1/3", "2/3", 0.8705]], "relaxed_in": "r²SCAN", "starting_structure": "a calculated one from the Open Quantum Materials Database"}, "ground_state": {"method": "r²SCAN", "program": "dft", "energy_above_hull_meV_per_atom": 27, "magnetic_order": "none"}, "notes_on_the_results": {"notes": ["The conductivity isn't settled, since at 300 K the calculated widths of its phonons are on average 9.4% of their frequencies, and we trust this perturbation theory only up to 8%. The fitted force constants give no imaginary phonon.", "The solution itself came to 1.57 W/(m K), as a mean over directions. That and the figures below may be far off, and count as no values. In our tests, crystals that were too anharmonic mostly came out at 0.4 to 0.9 times their measured conductivities, but CuI at 4 times. The force constants were fitted to the forces in 92 randomly displaced supercells, without the long-range forces of Born charges, which need a gap.", "By direction, the solution came to 1.99 W/(m K) in the plane of a and b, and 0.74 along c.", "The heat capacity is 2.34 MJ/(m³ K). In displacements as large as classical thermal motion's, the cubic forces are 24% of the harmonic ones. The strongest bonds set that figure, which says little of a loosely held atom. Over all the modes, most of which carry little heat, the phonons' widths are on average 9.4% of their frequencies. Four-phonon collisions make 13% of the scattering of those that carry the heat.", "Half of the heat is carried by phonons below 72 cm⁻¹, and nine tenths below 141, in a spectrum that reaches 388. Half is carried by free paths of over 4.7 nm, in modes that hold 1.9% of the heat capacity. Half is carried by phonons that are faster than 2.6 km/s, and half by those that live longer than 2.0 ps. These medians follow whichever modes still carry the heat, so more scattering can raise them. Those figures are of the mean over directions. In the worst one, half of the heat is carried by modes that hold 0.08% of the heat capacity, and the carriers' velocities have a median component that way of 2.1 km/s, and their lifetimes a median of 7.5 ps. In the best, those are 1.4%, 2.2 km/s and 1.5 ps.", "By frequency, in steps of 50 cm⁻¹ from zero, the shares of the heat are 40, 34, 16, 2, 2 and 3%, with 3% above 300. By branch, counted from the lowest at each wavevector, the first 6 carry 7, 15, 23, 11, 9 and 8%, and the other 27 together 27%.", "These are the 8 modes with the largest shares of the heat on this mesh of 1,125 wavevectors, each with its number of equivalent wavevectors, its frequency, speed and lifetime, and their joint share: branch 3 at q = (1/15, 0, 0), ×6, 42 cm⁻¹, 6.2 km/s, 12 ps, 9.0%; branch 3 at q = (0, 1/15, 1/5), ×6, 44 cm⁻¹, 5.7 km/s, 6.7 ps, 3.4%; branch 3 at q = (1/15, 0, 1/5), ×6, 45 cm⁻¹, 5.7 km/s, 6.1 ps, 3.1%; branch 2 at q = (1/15, 0, 0), ×6, 21 cm⁻¹, 3.0 km/s, 14 ps, 2.5%; branch 3 at q = (0, 0, 1/5), ×2, 25 cm⁻¹, 4.9 km/s, 19 ps, 2.2%; branch 2 at q = (1/15, 1/15, 1/5), ×12, 39 cm⁻¹, 3.1 km/s, 6.8 ps, 1.7%; branch 2 at q = (0, 1/15, 1/5), ×6, 26 cm⁻¹, 3.3 km/s, 8.9 ps, 1.5%; branch 2 at q = (1/15, 0, 1/5), ×6, 25 cm⁻¹, 3.3 km/s, 8.0 ps, 1.3%. The modes nearest Γ also stand for the longer waves that the mesh misses, so their shares, and those of the lowest frequencies, depend on the mesh.", "It would be 13% higher without four-phonon scattering, the same with one isotope of each element, and the same by relaxation times, which treat every collision as resisting the flow. Tunnelling between modes gives 21% of it, or 0.32 W/(m K), which is left out of the shares of the heat above. Our own correction for the longest sound waves, which phono3py's mesh samples poorly, gives 9% of the conductivity. In grains of 100 nm, whose walls scatter every phonon, it is 1.39 W/(m K), or 89% as much. That includes 0.32 W/(m K) of tunnelling, which was calculated again with the walls' scattering added to the modes' widths. Of the heat in those grains, tunnelling aside, half is carried below 82 cm⁻¹ and nine tenths below 155, and the lowest three branches carry 37%. With tunnelling, the conductivity within such a grain is 1.78 W/(m K) along a, 1.78 along b and 0.63 along c. Tunnelling isn't calculated again for the mean values without four-phonon scattering and with one isotope of each element, but is held at 0.32 W/(m K).", "By the fitted force constants, the lowest optical mode at Γ is 48 cm⁻¹, moving the atoms mostly perpendicular to c, with 46% of its kinetic energy on Cu, 26% on P (20% on P2), 17% on Mg (17% on Mg2) and 11% on Zn; and the lowest mode of the waves that double the cell, at L, is 24 cm⁻¹, moving the atoms mostly along c, with 77% of its kinetic energy on Cu and 18% on Mg. Under 40 cm⁻¹ the fit can be off by tens of cm⁻¹, and can hide a weak instability. A mode can be low because its atoms are heavy, so these shares needn't show which atom is held most loosely.", "At 300 K its phonons are strongly damped. Heat then also shifts their frequencies, which is left out, and can change the value by a third or more.", "Its harmonic spectrum, by frozen waves, leaves it unsettled whether any mode is imaginary. The lowest came out at 8i cm⁻¹ at q = (1/2, 0, 1/4).", "The remaining notes are on the crystal's structure and ground state.", "The ground state's bands, in r²SCAN, touch or overlap only slightly, and that functional can close a real gap."]}, "run_times": {"this_property": ["Drawing of randomly displaced supercells: 1 s on 4 vCPUs (AMD EPYC).", "r²SCAN single point, 96 runs: from 14 s (33 atoms, 32 k-points) to 51 s (55 atoms, 54 k-points) on 16 vCPUs, summing to 39 min.", "phono3py and FourPhonon, phonon Boltzmann transport with three-phonon scattering and randomly sampled four-phonon processes, after a fit of force constants to given forces (11 atoms, 1,125 three-phonon q-points): 5.9 min on 16 vCPUs (AMD EPYC).", "Together these used 12 vCPU-hours."]}}